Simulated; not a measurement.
{"formula": "Sc4NiC2", "space_group": "Cmcm", "property": "relaxed structure and formation energy", "method": {"name": "r²SCAN", "program": "dft", "known_error": "On alloys and other crystals with few anions or none in our tests, it missed measured formation enthalpies by 0.05 eV per atom and volumes by 1.5% on average. Its competing phases and elements may have used any of our builds. Put on one zero, their energies agreed within 0.13 meV per atom in nine of ten, but about one magnetic run in fifty ended in another state."}, "notes": ["A learned potential took the relaxation's first steps, and DFT finished it. No distortion of lower symmetry was looked for, except any that an order of spins or orbitals brings, so the crystal may be unstable against one.", "The hull is built from a list of measured and predicted phases of these elements, in the same method. Most of those were relaxed by a learned potential and then loosely by DFT, which in a few left the potential's cell as it was.", "In our tests the cohesive energies of 22 transition metals missed by 0.4 eV per atom on average, and a compound carries its elements' errors in proportion.", "The states at the Fermi level are averaged over about 0.1 eV.", "A label such as Sc1 counts that element's sites, in the structure's order.", "The formation energy is relative to hcp Sc (ferromagnetic in r²SCAN, unlike the real metal; the moments lower that metal by about 40 meV per Sc atom), ferromagnetic fcc Ni and graphite.", "Our list of phases has no other structure of this formula, so none was compared.", "r²SCAN can give a metal moments that are too large, or that the real one lacks, and can choose the wrong order."], "caution": "Some of these results are doubtful; see the notes after them.", "values": {"formation_energy_eV_per_atom": -0.469, "energy_above_hull_meV_per_atom": 108, "cohesive_energy_eV_per_atom": 5.61, "band_gap_eV": 0.0, "states_at_fermi_level_per_eV_per_atom": 0.55, "unenhanced_sommerfeld_coefficient_mJ_per_K2_per_mol_of_atoms": 1.3, "density_g_per_cm3": 3.99, "volume_Å3_per_atom": 15.6, "magnetic_order": "ferromagnetic", "kind_of_order_is_decided_in_this_method": false, "net_moment_μB_per_formula_unit": 1.6, "dimensions_of_bonding": 3, "is_polar": false, "nearest_neighbours_Å": {"Sc–C": 2.28, "Sc–Ni": 2.57}, "neighbours": {"Sc1": "4 C at 2.38 Å, 12 Sc at 3.19 to 3.44 Å and 2 Ni at 3.22 Å", "Sc2": "2 C at 2.32 Å (136° apart), 2 Ni at 2.57 Å and 10 Sc (4 at 3.34, 2 at 3.38 and 4 at 3.44 Å)", "Sc3": "3 C (2 at 2.28 and 1 at 2.30 Å), 2 Ni at 2.70 Å and 10 Sc at 3.02 to 3.40 Å", "Ni": "8 Sc (2 at 2.57, 4 at 2.70 and 2 at 3.22 Å)", "C": "6 Sc at 2.28 to 2.38 Å [CSc₆ octahedron, angles 83 to 96°]"}, "shortest_distances_of_other_pairs_Å": {"Ni–Ni": 3.38}, "lowest_mixture_of_other_formulas": [{"formula": "Sc4C3", "space_group": "I-43d", "share_of_atoms": 0.5, "formation_energy_eV_per_atom": -0.641, "structure_is_from": "the Materials Project"}, {"formula": "ScNi", "space_group": "Pm-3m", "share_of_atoms": 0.286, "formation_energy_eV_per_atom": -0.466, "structure_is_from": "the Materials Project"}, {"formula": "Sc2C", "space_group": "R-3m", "share_of_atoms": 0.214, "formation_energy_eV_per_atom": -0.579, "structure_is_by_analogy": true}], "energy_above_that_mixture_meV_per_atom": 108}, "structure": {"cell": {"a": 3.381, "b": 10.995, "c": 11.751}, "sites": [["Sc", "4a", 0, 0, 0], ["Sc", "4c", 0, 0.4444, 0.25], ["Sc", "8f", 0, 0.2669, 0.6055], ["Ni", "4c", 0, 0.1199, 0.25], ["C", "8f", 0, 0.366, 0.0667]], "relaxed_in": "r²SCAN", "before_relaxation": {"source": "a calculated one from the Alexandria database", "space_group": "Cmcm", "cell": {"a": 3.378, "b": 11.073, "c": 11.763}, "sites": [["Sc", "4a", 0, 0, 0], ["Sc", "4c", 0, 0.4419, 0.25], ["Sc", "8f", 0, 0.2663, 0.6058], ["Ni", "4c", 0, 0.1197, 0.25], ["C", "8f", 0, 0.366, 0.066]]}}, "notes_on_the_results": {"notes": ["Through its 4 C, Sc1 shares edges with 4 Sc, and corners with 12 Sc (Sc–C–Sc 90 to 172°). Through its 2 C, Sc2 shares corners with 10 Sc (Sc–C–Sc 93 to 174°). Through its 3 C, Sc3 shares edges with 3 Sc, and corners with 9 Sc (Sc–C–Sc 90 to 174°). That count leaves out Ni.", "The magnetic order is undecided, since the lowest states are too close to rank with confidence."]}, "run_times": {"relaxation_and_ground_state": ["The learned potential PET-OMat, first guess at the structure, which DFT may not use (14 atoms): 10 s on 4 vCPUs (AMD EPYC).", "r²SCAN single point, 2 runs (14 atoms): 11 s (192 k-points, light settings) and 21 s (48 k-points, spin-polarised) on 4 vCPUs (Intel Xeon).", "r²SCAN single point, 14 runs (spin-polarised): from 16 s (14 atoms, 192 k-points, light settings) to 4.5 min (28 atoms, 96 k-points, light settings) on 16 vCPUs, summing to 18 min.", "r²SCAN relaxation (14 atoms, 192 k-points, spin-polarised, 5 steps): 21 s on 16 vCPUs (AMD EPYC).", "r²SCAN single point with band energies (14 atoms, 600 k-points, bands at 206 k-points, spin-polarised): 32 s on 16 vCPUs (AMD EPYC).", "Together these used 5.2 vCPU-hours."]}}